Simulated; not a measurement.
{"formula": "RbCaFe4As4", "space_group": "P4/mmm", "property": "barrier to an atom's migration", "of": {"atom": "Ca", "mechanism": "vacancy", "path": "the easiest"}, "method": {"name": "r²SCAN in a supercell, on paths from nudged elastic bands in the learned potential PET-OMat", "program": "The DFT code, with UPET 0.3.1 and ASE 3.30 for the paths", "known_error": "For vacancies in eight pure metals in our tests, plain r²SCAN missed measured barriers by 0.12 eV on average."}, "notes": ["The barrier is the least energy, above the lowest form of one isolated vacancy, at which the hops that were found join into an endless path. The energy to make the vacancy, its binding to other defects, and zero-point motion are left out.", "The supercell has 80 atoms and repeats every 11.1 Å, with the crystal's lattice held. The vacancy is neutral, since the crystal is a metal.", "The potential's own figures come from structures that the learned potential PET-OMat relaxed and DFT didn't. The potential was trained on PBE.", "Only hops between Ca's own sites were tried, though in an alloy a path through another element's may be lower.", "Fixed settings of the search for hops, unless a run says otherwise: BFGS relaxes the defect's forms to 0.015 eV/Å or for 150 steps, whichever comes first. Each hop is first relaxed halfway along, in up to 5 of the roomiest ways past the atoms in between. Only hops that may bear on a barrier, and a few more, get a band, by one of those ways. Another way gets one only if its middle lies below that band's top, so a lower way can be missed. A band starts with 5 to 9 images between its ends, and has springs of 1 eV/Å² and the improved tangent. FIRE moves it to 0.3 eV/Å or for 25 steps, and then, with its top image climbing and looser limits for the others, to 0.04 eV/Å or for 80 steps. A band that passes a resting place is split there. A top image that hasn't settled is then moved on its own, by BFGS. A hop is given up if its ends relax to other places, if over 0.12 eV/Å is left on its top image, or if an atom jumps over 2.2 Å between images. In a larger cell BFGS relaxes each form and saddle to 0.01 eV/Å or for 110 steps, with a saddle kept from moving along its unstable mode, or along its band if none is found. It counts as lost there if its fastest atom's distance to one of its 4 nearest neighbours changes by over 0.3 Å. Any band still running 120 minutes into the search is stopped, and so is any relaxation at 180 minutes.", "Fixed settings of the denser bands in PET-OMat: up to 12 hops that still have no saddle, and may decide the easiest path or the barrier that was asked for, get such bands from two starts, and keep the lower. Those have 7 to 35 images between their ends, whatever number the run has set, and springs of 5 eV/Å². FIRE moves them whole for up to 250 steps, and only then do their top images climb, by BFGS. They are given up 220 minutes into the search, and in this potential the search's other two limits on time are 180 minutes longer than usual.", "Fixed settings of DFT's correction of a hop: it takes up to 10 quasi-Newton steps, which start from the potential's force constants and move no atom over 0.2 Å. They end once the next is predicted to change the energy by under 0.02 eV, or 0.06 after the last that is allowed, and that change is added. A saddle whose first forces reach 0.15 eV/Å (rms) is also tested by a step off it, if any step is left.", "The remaining notes are on the crystal's structure and ground state.", "r²SCAN puts the magnetic metals Cr, Fe and Co too low in energy beside many of their compounds, so one that has been made can seem unstable, most of all where that element is among its competing phases.", "In square sheets of Fe in tetrahedra, r²SCAN gives moments that are too large, and often a gap. Real crystals with such sheets are mostly metals, with smaller moments or, as in FeSe and LiFeAs, no magnetic order.", "r²SCAN can give a metal moments that are too large, or that the real one lacks, and can choose the wrong order."], "caution": "Some of these results are doubtful; see the notes after them.", "structure": {"cell": {"a": 3.911, "c": 13.468}, "sites": [["Rb", "1a", 0, 0, 0], ["Ca", "1d", 0.5, 0.5, 0.5], ["Fe", "4i", 0, 0.5, 0.272], ["As", "2g", 0, 0, 0.3804], ["As", "2h", 0.5, 0.5, 0.1669]], "relaxed_in": "r²SCAN", "starting_structure": "a calculated one from the Materials Project"}, "values": {"barrier_eV": 0.81, "path_crosses_the_crystal": "in the ab plane", "hops_calculated_in_DFT": [{"between": "two Ca sites", "length_Å": 3.91, "direction": "along a", "saddle_above_the_lowest_form_eV": 0.81}], "neighbours_of_the_moving_atom": {"at_the_limiting_saddle": "4 As at 2.78 Å and 2 Fe at 3.17 Å", "nearest_other_atom_there": "Fe at 4.21 Å", "nearest_As_there_had_they_not_moved": "2.53 Å", "nearest_As_when_it_is_on_its_lattice_site": "8 at 3.20 Å"}, "by_the_learned_potential_alone": {"barrier_without_size_correction_eV": 1.28, "energies_along_the_limiting_hop_without_size_correction_eV": [0.0, 0.19, 0.65, 1.11, 1.28, 1.07, 0.61, 0.18, 0.0], "limiting_hop_bows_by_Å": 0.0}}, "ground_state": {"method": "r²SCAN", "program": "dft", "energy_above_hull_meV_per_atom": 25, "magnetic_order": "antiferromagnetic"}, "notes_on_the_results": {"notes": ["The barrier isn't corrected for the strain between the defect and its periodic copies, which is often worth 0.1 eV. The potential's correction, from a cell of 320 atoms (20.6 Å), wasn't applied, since the potential misses r²SCAN's energy for a form or saddle here by over 0.2 eV. With the larger cell's energies, the potential's own barrier would go from 1.28 to 1.18 eV. No elastic band was run there, and its forms and saddles were only relaxed again, so one of them may have turned into another.", "The supercell's net moment is 1.9 μB with the vacancy at rest, and 0.0 at the saddle. Each was started from one pattern of spins, and other states of the spins or orbitals, which weren't searched, could shift the barrier.", "On the potential's vacancy and saddle, r²SCAN found forces of 0.19 eV/Å (rms). Relaxing them in r²SCAN moved atoms by up to 0.15 Å. That took 6 steps for the vacancy and 5 steps for the saddle.", "No barrier is given for all three directions, since Ca's sites don't join up in all three directions by hops of up to 6.3 Å, the longest that the search follows.", "To the potential this lattice is stretched, with a mean tension of 2.1 GPa, which can shift its own values. PET-OMat takes no spins as input, and learned mostly from parallel ones.", "In the supercell the potential has 1.28 eV for the saddle that limits its own easiest path, and on the same structures, with no atom moved, a second potential, MACE-MPA-0, has 1.37 eV.", "The search follows a limited number of forms and hops, and can miss a lower path. Of 2 candidate hops, 1 was followed to a saddle.", "The remaining notes are on the crystal's structure and ground state.", "In its magnetic order, a distortion strains the crystal by up to 1.7%, which is averaged out in the structure that is given."]}, "run_times": {"this_property": ["The learned potential PET-OMat, relaxations and nudged elastic bands for a vacancy's hops, then single points of the smaller cell in MACE-MPA-0 (79 atoms, at least 1 path, minima and saddles relaxed again with 319 atoms): 1.9 min on 16 vCPUs (AMD EPYC).", "The learned potential PET-OMat, finite-difference Hessian to precondition DFT's steps, 2 runs (79 atoms): 74 to 76 s each on 4 vCPUs (AMD EPYC).", "r²SCAN single point, 14 runs (79 atoms, 36 k-points, spin-polarised): 5.2 to 25 min each on 16 vCPUs (Intel Xeon), summing to 2.4 h.", "Together these used 38 vCPU-hours."]}}